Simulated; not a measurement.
{"formula": "LiErW2O8", "space_group": "P2/c", "property": "band gap", "method": {"name": "HSE06, without phonons or spin–orbit coupling, but for the values that name the coupling", "program": "our DFT code"}, "notes": ["Real 4f levels can lie within the gap, and absorb light below it.", "Coordinates of k are in the reciprocal axes of the conventional cell.", "The remaining notes are on the crystal's structure and ground state.", "Er is calculated as trivalent, with its 4f electrons held in the core, so their moment and levels are left out. Its PAW file is pslibrary's, regenerated with an added f projector that was set by agreement with VASP.", "The ground state's values with spin–orbit coupling are our DFT code's without it, plus the changes that VASP finds in r²SCAN, since our DFT code can't add it with our PAW files that hold 4f electrons in the core."], "structure": {"cell": {"a": 4.97, "b": 5.845, "c": 10.838, "beta": 114.23}, "sites": [["Li", "2e", 0, 0.2657, 0.25], ["Er", "2f", 0.5, 0.6892, 0.25], ["W", "4g", 0.2657, 0.181, 0.0169], ["O", "4g", 0.1513, 0.1079, 0.5964], ["O", "4g", 0.2275, 0.3739, 0.1354], ["O", "4g", 0.2848, 0.3675, 0.89], ["O", "4g", 0.35, 0.089, 0.3869]], "relaxed_in": "r²SCAN", "starting_structure": "a calculated one from the Materials Project"}, "values": {"band_gap_eV": 5.1, "gap_type": "indirect", "valence_top_at": "zone-boundary point k = (0.5, 0, 0)", "conduction_bottom_at": "zone-boundary point k = (0, 0.5, 0)", "least_direct_gap_eV": 5.24, "least_direct_gap_at": "zone-boundary point k = (0, 0.5, 0)", "band_gap_with_spin_orbit_eV": 5.06, "least_direct_gap_with_spin_orbit_eV": 5.2}, "ground_state": {"method": "r²SCAN", "program": "our DFT code", "energy_above_hull_meV_per_atom": 0, "band_gap_eV": 4.03, "band_gap_with_spin_orbit_eV": 3.99, "magnetic_order_without_4f_moments": "none"}, "notes_on_the_results": {"notes": ["The gap with spin–orbit coupling is HSE06's, less the 0.04 eV that the coupling takes from the gap in VASP's r²SCAN on this structure. That is only an estimate. The least direct gap with it is estimated in the same way. The coupling can't be added in our DFT code, since our PAW files with 4f electrons in the core are only scalar-relativistic."], "on_the_method": {"known_error": "In our tests on 35 oxides of early transition metals to which it gave over 4 eV, HSE06's gap was always wider than the measured one, mostly an edge of absorption, by 1.0 eV on average."}}, "run_times": {"this_property": ["Our DFT code, HSE06 single point with band energies (24 atoms, 24 k-points, bands at 5 k-points): 2.1 min on 16 vCPUs (AMD EPYC)."]}}